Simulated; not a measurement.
{"formula": "Cs2CdSn3Se8", "space_group": "P2_12_12_1", "property": "self-trapping of a carrier as a small polaron", "of": {"carrier": "electron"}, "method": {"name": "r²SCAN+rVV10 supercell at one k-point, searched from several distortions in PBEsol, with the carrier's self-interaction avoided by taking its energy from an orbital of the distorted, neutral cell and its forces from a run with a twentieth of it, and corrected for the cell's size", "program": "VASP 6.6.1, with our DFT code for the permittivities, and pydefect 0.10.1 for the correction", "known_error": "In 34 cases in oxides and halides, of which only three were free holes, it agreed with measurement on whether a carrier traps itself."}, "notes": ["A starting distortion around a single atom was calculated for Sn, and for no other element.", "The values leave out spin–orbit coupling.", "The remaining notes are on the crystal's structure and ground state.", "The gap in r²SCAN+rVV10 is typically 20 to 30% too narrow, by our tests."], "caution": "Some of these results are doubtful; see the notes after them.", "values": {"trapping_energy_eV": 0.0}, "structure": {"cell": {"a": 7.962, "b": 12.67, "c": 18.559}, "sites": [["Cs", "4a", 0.2442, 0.1844, 0.1565], ["Cs", "4a", 0.249, 0.8787, 0.0499], ["Cd", "4a", 0.0169, 0.9978, 0.3461], ["Sn", "4a", 0.0077, 0.479, 0.6535], ["Sn", "4a", 0.2341, 0.4258, 0.9847], ["Sn", "4a", 0.2393, 0.4433, 0.3231], ["Se", "4a", 0.0088, 0.1163, 0.9499], ["Se", "4a", 0.0151, 0.107, 0.7376], ["Se", "4a", 0.0253, 0.8751, 0.2298], ["Se", "4a", 0.0337, 0.8682, 0.4587], ["Se", "4a", 0.2358, 0.6323, 0.1588], ["Se", "4a", 0.2352, 0.6239, 0.9542], ["Se", "4a", 0.2411, 0.8596, 0.8506], ["Se", "4a", 0.2411, 0.6418, 0.3546]], "relaxed_in": "r²SCAN+rVV10", "starting_structure": "a measured one from the Crystallography Open Database"}, "ground_state": {"method": "r²SCAN+rVV10", "program": "our DFT code", "energy_above_hull_meV_per_atom": 0, "magnetic_order": "none"}, "notes_on_the_results": {"notes": ["The supercell has 112 atoms, and its images lie 15.0 Å apart. In that cell, at one mean-value k-point, away from Γ, VASP relaxed four starting distortions with PBEsol, and then with r²SCAN+rVV10 the two lowest that stayed localised. In r²SCAN+rVV10, at that k-point, the undistorted cell's lowest empty orbital is 64% on Se and 34% on Sn, counting only what lies within spheres about the atoms, which would miss much of it if it is s-like. The electron's level is the energy of the lowest empty orbital of the distorted, neutral cell.", "A localised electron is only metastable, and costs 0.27 eV more than a free one at the conduction-band bottom. So the trapping energy is given as 0. Its level lies 0.36 eV below that edge, and the distortion costs 0.63 eV.", "28% of its orbital is on one Sn, with 56% in all on four Se nearby. The Sn's 4 bonds to Se, of 2.48 to 2.59 Å, lengthen by between 0.12 and 0.18 Å. The Sn moves 0.18 Å relative to those neighbours.", "These energies already include pydefect's correction for the cell's small size, mostly for the ions' polarisation beyond it. It lowers the electron's energy by 0.09 eV and deepens its level by 0.18 eV, but those parts depend on the supercell, and only the totals belong to the crystal. The correction uses a high-frequency permittivity of 5.1 to 6.0 by axis, and a static permittivity taken as 7.8 to 11.7 by axis. In our DFT code's perturbation theory with r²SCAN a polar vibration is too near zero in frequency to fix the permittivity, and that vibration is taken as real and very soft."]}, "run_times": {"this_property": ["Our DFT code, r²SCAN single point, 2 runs (56 atoms): 22 s (6 k-points) and 2.6 min (24 k-points) on 16 vCPUs.", "Our DFT code, r²SCAN single point with band energies, 3 runs (56 atoms, 6 k-points): from 2.4 min (bands at 27 k-points) to 6.4 min (bands at 14 k-points) on 16 vCPUs (Intel Xeon), summing to 13 min.", "Our DFT code, r²SCAN DFPT Γ-point phonons, permittivity and Born charges with their ground state (56 atoms, 12 k-points, 24-point k-mesh for the density and further k-points of its own for the field's response): 31 min on 16 vCPUs (AMD EPYC).", "pydefect, finite-size charge corrections, 6 runs: 3 to 9 s each on 4 vCPUs (AMD EPYC), summing to 39 s."]}}